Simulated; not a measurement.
{"formula": "RbSi3As3", "space_group": "Pbam", "property": "refractive index and optical absorption", "method": {"name": "r²SCAN+rVV10 by independent particles, moved to HSE06's gap, without excitons, local fields, phonons or spin–orbit coupling", "program": "dft", "known_error": "In our tests on 54 crystals with direct gaps over 1.2 eV, it missed the refractive index measured below the gap by 3% on average, while Abbe numbers were about a quarter too high, and absorption near the edge was often only half the measured."}, "notes": ["The onsets share the error of HSE06's gap. In our tests on 150 semiconductors to which it gave 1 to 4 eV, HSE06 missed the measured gap by 0.3 eV on average, and was up to about 1 eV too narrow in ionic ones.", "Coordinates of k are in the reciprocal axes of the conventional cell.", "The remaining notes are on the crystal's structure and ground state.", "The gap in r²SCAN+rVV10 is typically 20 to 30% too narrow, by our tests."], "caution": "Some of these results are doubtful; see the notes after them.", "structure": {"cell": {"a": 10.028, "b": 19.713, "c": 3.683}, "sites": [["Rb", "4g", 0.2048, 0.1939, 0], ["Si", "4g", 0.1123, 0.9854, 0], ["Si", "4g", 0.1738, 0.871, 0], ["Si", "4h", 0.0921, 0.4642, 0.5], ["As", "4g", 0.0859, 0.3877, 0], ["As", "4h", 0.0991, 0.8092, 0.5], ["As", "4h", 0.219, 0.0391, 0.5]], "relaxed_in": "r²SCAN+rVV10", "starting_structure": "a guess, made by putting other elements into another crystal's structure, and relaxing or resizing it with learned potentials"}, "values": {"refractive_index_at_long_wavelengths": 2.85, "electronic_permittivity": 8.11, "refractive_index_at_589_nm": 3.24, "refractive_index_at_589_nm_by_polarisation": {"along a": 3.2, "along b": 3.04, "along c": 3.45}, "birefringence_at_long_wavelengths": 0.293, "birefringence_at_589_nm": 0.41, "abbe_number": null, "onset_of_direct_absorption_at_1_per_μm_eV": 2.02, "onset_above_band_gap_eV": 0.07, "onset_of_direct_absorption_at_10_per_μm_eV": 2.56, "direct_absorption_at_589_nm_per_μm": 1.4, "efficiency_of_an_ideal_solar_cell_0.5_μm_thick_by_direct_absorption_percent": 19.6}, "ground_state": {"method": "r²SCAN+rVV10", "program": "dft", "energy_above_hull_meV_per_atom": 0, "magnetic_order": "none"}, "notes_on_the_results": {"notes": ["Every transition is moved up by 0.36 eV, which makes the least direct gap 1.99 eV, as in HSE06. The band gap in HSE06 is 1.95 eV, and without phonons nothing is absorbed between the two.", "The transition across r²SCAN+rVV10's least direct gap, at a point near k = (0.32, 0, 0), is weak: its Kane energy 2|p|²/m is 0.08 eV, as a mean over polarisations (0.24 along a, 0.00 along b and 0.00 along c). The first transition at that point whose mean Kane energy is 1 eV or more lies 1.18 eV higher.", "Some polarisation reaches 1 per μm at 1.99 eV, and at 2.26 eV all of them do, a spread of 0.26 eV. By axis, it is first reached at 1.99 eV along a, 2.26 eV along b and 2.25 eV along c.", "Up to 9 eV, the mean ε₂, smoothed by 0.1 eV, has peaks of 3.8 at 2.8 eV and 18 at 4.7 eV.", "Light of 589 nm lies above the direct gap, so the index there is the real part of a complex one, which we haven't tested and which can change fast with the wavelength. The mean index rises by 0.4851 from 656 to 486 nm, for an Abbe number of 4.6, which doesn't count, since the crystal absorbs at or near those wavelengths.", "Sunlight (AM1.5G) offers 15.8 mA/cm² above the band gap of 1.95 eV, of which a film 500 nm thick on a mirror, with no reflection at its front, absorbs 13.0. With only the radiative loss of a perfect absorber with that gap, a film's efficiency would be 19.6%."]}, "run_times": {"this_property": ["HSE06 single point with band energies (28 atoms, 18 k-points, bands at 10 k-points): 87 s on 32 vCPUs (Intel Xeon).", "r²SCAN+rVV10 single point with independent-particle optics (28 atoms, 24 k-points, 263 bands, k·p interpolation between the k-points): 6.0 min on 4 vCPUs (Intel Xeon).", "r²SCAN+rVV10 single point with independent-particle optics (28 atoms, 24 k-points, 1 k-point for the optics, 50 empty bands): 50 s on 16 vCPUs (Intel Xeon).", "Together these used 84 vCPU-minutes."]}}